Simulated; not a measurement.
{"what": "Modifying a surface, as before an etch: added Cl, on bare InP(110)", "coverage": "18 Cl atoms in the cell, which is 12.2 per nm², or 3 for each (1×1) cell of the unreconstructed face", "series": "The coverage changes, through 2, 4, 6, 8, 12, 16, 18 and 24 in the cell.", "method": "Plane-wave PAW DFT in our DFT code, with a smooth cutoff centred on 570 eV, a Γ-centred 3×3 mesh, a dipole correction, and Gaussian smearing of 0.02 eV, extrapolated to zero. Slabs and gases were relaxed in r²SCAN+rVV10. RPBE, rev-vdW-DF2 and HSE06 are single points on the r²SCAN+rVV10 structures and lattice, and of those only rev-vdW-DF2 has dispersion. The cell keeps the untreated lattice, so a modified layer can be strained. Energies have no zero-point, thermal or spin–orbit terms, and none is a barrier. Each slab's energy had a search for lower electronic states, spin-polarised ones included (a lighter one in HSE06). Each gas is the lowest of a few shapes, in each functional's own lowest spin, which needn't be the measured ground state.", "starting_surface": "In₃₀P₃₀, over 147.0 Å². The slab was cut from the bulk crystal, with 5 atomic layers and a bare, relaxed back. The lowest 2 are held.", "search": "Basin hopping with short anneals, on the learned potentials PET-MAD-XS and PET-MAD-S (1.6), which have no spin, tried 19,602 structures, with the added atoms on the surface, in its bonds and beneath it. From the lowest, 400 more were tried on another learned potential. The lowest structures on like materials, at a neighbouring coverage (after a further search) and with other added elements were also tried here, first on a learned potential. The surface's own atoms could move, but none was added or lost. A structure didn't count if a molecule had come off, if two like added atoms had bonded, if one lay among the held atoms, or if it stood over 6 Å above the starting top. DFT calculated 20 of them and relaxed 12, with PET-MAD-S choosing the optimiser's steps. The lowest in this cell needn't be the real surface's form, nor one that it can reach.", "known_errors": "This kind's check against measurements passed for structures, and missed for energies and levels. In r²SCAN+rVV10, 25 bond lengths of adatoms on metals, Si and Ge were off by a mean 1.3% (0.03 Å), and the commonest site was right in all 30 layers, though for I on Ni(100) the lowest structure was a rebuilt one, and not the measured overlayer. It overbound H, O, Cl and I on metals by a mean 12% of the bond to the free atom (0.41 eV in 14 cases, against a mark of 8%), and by 28% in the four with a halogen. On those 14, rev-vdW-DF2 erred by 12% and RPBE by 5%. They take the lowest calculated coverage, which can be below the measured one. In r²SCAN+rVV10, eight changes of a work function, ionisation energy or electron affinity were off by a mean 38% (0.51 eV, against a mark of 25%), and 11 of 12 measured signs were right. The largest error was 87% (2.6 eV), for O on diamond, where the search found a rebuilt layer that the real surface needn't have. No binding energy was checked on a semiconductor. Against nine measured enthalpies of reactions among main-group gases, the bare electronic energies were off by a mean 2% (0.16 eV) in r²SCAN+rVV10, 8% in RPBE, 5% in rev-vdW-DF2 and 2% in HSE06. Against four of tungsten's fluorides, which also lack spin–orbit coupling, r²SCAN+rVV10 overbound by a mean 7% (0.9 eV). Removal energies haven't been checked against measurements, and aren't etch rates. They can jump by several eV between coverages, with how well the hole heals. Of about 1,600 whose remaining atoms another calculation also reached, a fifth were over 10% lower with the rest in its lowest known form. RPBE's removal energies can be far below the others'. In one test each on Si, TiN and HfO₂, relaxing the slabs in RPBE at its own volume raised them by 1, 5 and 19% (up to 0.65 eV), which closed under a fifth of that difference. A second search, twice as hard and from another seed, ended over 0.05 eV a cell above or below the first in 3 of 78 plain overlayers, and in 33 of 76 rebuilt layers. Those 33 differed by a median 3% of the mean reaction energy (0.04 eV), and four by over 10%. On the same structures and one k-point, VASP differed from our DFT code by a mean 0.7% in both 173 reaction energies (0.01 eV) and 100 removal energies (0.03 eV). Lower structures can still have been missed. A rebuilt layer's shift of levels depends on the structure that its search ended in, which all the methods share. In 76 such layers a second search moved it by a mean 22% (0.24 eV) in r²SCAN+rVV10, and by up to 2 eV, with a change of sign. It moved 78 plain overlayers' shifts by a mean 4%, and seven of those by 0.05 to 0.5 eV.", "lowest_structure_in_r²SCAN+rVV10": "Back bonds broken in the cell: 16. Added atoms that lie beneath a neighbour: 6. Atoms other than H, N, O, S and halogens that lie over 1.2 Å from the starting places that they best match: 4 In (up to 1.8 Å) and 6 P (up to 7.4 Å; 6 lifted by over 1.5 Å, and at most 3.8). With so many moved, another matching of the atoms could give far fewer broken and new bonds. New bonds among the surface's own atoms: 7 P–P and 1 In–P.", "reaction_energies_eV (negative is downhill)": [{"reaction": "1/2 Cl₂(g) → Cl(surface)", "mean_from_the_starting_surface": {"r²SCAN+rVV10": -1.76, "RPBE": -1.23, "rev-vdW-DF2": -1.58, "HSE06": -1.47}, "methods_on_its_sign": "they agree", "mean_from_16_to_18_in_the_cell": {"r²SCAN+rVV10": -1.65, "RPBE": -0.52, "rev-vdW-DF2": -1.43, "HSE06": -1.03}}, {"reaction": "Cl(g) → Cl(surface)", "mean_from_the_starting_surface": {"r²SCAN+rVV10": -3.07, "RPBE": -2.53, "rev-vdW-DF2": -3.0, "HSE06": -2.77}, "methods_on_its_sign": "they agree"}, {"reaction": "HCl(g) → Cl(surface) + 1/2 H₂(g)", "mean_from_the_starting_surface": {"r²SCAN+rVV10": -0.8, "RPBE": -0.33, "rev-vdW-DF2": -0.72, "HSE06": -0.49}, "methods_on_its_sign": "they agree"}], "taking_off_an_atom": {"about": "The energy to take one atom of the surface into the gas, alone or with ligands from within 5 Å. PET-MAD-S ranked up to 12 unlike atoms that have enough within that reach, mostly with only their own and the nearest others, and DFT relaxed what the easiest of those left behind. That had no further search, so each value is an upper bound on its reaction's energy in this cell. A lone atom was taken from a modified site. Bonds and moves are net changes, since a like atom can drop into the hole. Only these products were tried.", "from_this_surface": [{"leaves_as": "InCl(g)", "its_unpaired_electrons_in_r²SCAN+rVV10": 0, "energy_eV": {"r²SCAN+rVV10": 2.54, "RPBE": 0.99, "rev-vdW-DF2": 1.91, "HSE06": 1.77}, "methods_on_the_sign": "they agree", "bonds_cut": {"In–Cl": 4, "In–P": 1}, "net_bonds_gained_by_the_rest": {"P–Cl": 1}, "its_ligands": "It had 1 of its 1 ligand already.", "atoms_tried": 5, "largest_move_of_the_rest_Å": 1.82}, {"leaves_as": "InCl₃(g)", "its_unpaired_electrons_in_r²SCAN+rVV10": 0, "energy_eV": {"r²SCAN+rVV10": 1.88, "RPBE": -0.6, "rev-vdW-DF2": 1.47, "HSE06": 0.57}, "methods_on_the_sign": "they disagree, though the two with dispersion agree", "bonds_cut": {"In–Cl": 5, "In–P": 1}, "net_bonds_gained_by_the_rest": {"In–Cl": -1}, "its_ligands": "It had 3 of its 3 ligands, but by the net change it left 1 of those behind, and took 1 from other atoms.", "atoms_tried": 5, "largest_move_of_the_rest_Å": 1.25}, {"leaves_as": "PCl₃(g)", "its_unpaired_electrons_in_r²SCAN+rVV10": 0, "energy_eV": {"r²SCAN+rVV10": 2.18, "RPBE": 0.35, "rev-vdW-DF2": 1.59, "HSE06": 1.39}, "methods_on_the_sign": "they agree", "bonds_cut": {"P–P": 2, "In–Cl": 3}, "net_bonds_gained_by_the_rest": {"In–P": 1}, "its_ligands": "It had 1 of its 3 ligands, and took 2 from other atoms.", "atoms_tried": 6, "largest_move_of_the_rest_Å": 1.42}], "from_the_starting_surface": [{"leaves_as": "In(g)", "its_unpaired_electrons_in_r²SCAN+rVV10": 1, "energy_eV": {"r²SCAN+rVV10": 5.54, "RPBE": 4.17, "rev-vdW-DF2": 4.62, "HSE06": 5.3}, "methods_on_the_sign": "they agree", "bonds_cut": {"In–P": 3}, "net_bonds_gained_by_the_rest": {"P–P": 2, "In–P": -2}, "atoms_tried": 2, "largest_move_of_the_rest_Å": 1.55, "with_the_rest_in_its_lowest_known_form": {"about": "Another calculation reached a lower structure of the remaining atoms, by taking InO off the surface with added O (1 in the cell). Getting there from this one may take several hops, which weren't calculated.", "energy_eV": {"r²SCAN+rVV10": 5.02, "RPBE": 3.9, "rev-vdW-DF2": 4.41, "HSE06": 4.75}}}]}, "the_modified_layer": {"about": "All in r²SCAN+rVV10, as means over each group. For the surface's own atoms, two numbers are the values before and after the modification. Bonds are judged by distance. A back bond joins two of the starting surface's atoms, other than H and terminal groups, and counts as broken once it's 25% longer or another atom has gone into it. ICOHP (more negative for a stronger covalent bond, and not a bond energy) and the bond order ICOBI come from our DFT code's own, still provisional projection, and compare only between bonds of the same elements. Bader's charges are left out where their basins are in doubt. Löwdin's depend on the projection, and show only trends.", "added_atoms": [{"atoms": "6 Cl, bonded to 2 In", "height_over_those_Å": 0.63, "Bader_charge_e": -0.62, "Löwdin_charge_e": -0.24, "Cl–In": {"length_Å": 2.597, "range_Å": [2.45, 2.88], "ICOHP_eV": -3.24, "ICOBI": 0.44}}, {"atoms": "4 Cl, bonded to 1 In", "height_over_those_Å": 1.78, "Bader_charge_e": -0.55, "Löwdin_charge_e": -0.29, "Cl–In": {"length_Å": 2.326, "ICOHP_eV": -5.91, "ICOBI": 0.86}}, {"atoms": "4 Cl, bonded to 3 In, with at least one of those over 0.6 Å above it", "height_over_those_Å": -0.2, "Bader_charge_e": -0.68, "Löwdin_charge_e": -0.24, "Cl–In": {"length_Å": 2.721, "range_Å": [2.5, 2.92], "ICOHP_eV": -2.48, "ICOBI": 0.33}}, {"atoms": "2 Cl, bonded to 2 In, with at least one of those over 0.6 Å above it", "height_over_those_Å": 0.32, "Bader_charge_e": -0.67, "Löwdin_charge_e": -0.26, "Cl–In": {"length_Å": 2.665, "range_Å": [2.48, 2.88], "ICOHP_eV": -2.96, "ICOBI": 0.41}}, {"atoms": "2 Cl, bonded to 1 P", "height_over_those_Å": 1.88, "Bader_charge_e": -0.54, "Löwdin_charge_e": -0.16, "Cl–P": {"length_Å": 2.074, "ICOHP_eV": -6.22, "ICOBI": 0.9}}], "lowest_and_highest_added_atom_over_the_starting_top_Å": [-0.99, 5.55], "mean_distance_to_the_nearest_like_added_atom_Å": {"Cl": 3.53}, "the_surface's_atoms": [{"atoms": "6 In, bonded to 1 Cl of the added atoms", "rise_Å": -0.23, "Bader_charge_e": [0.93, 1.11], "change_of_Löwdin_charge_e": 0.14, "back_bonds_an_atom": {"before": 4.0, "kept": 3.0, "broken": 1.0}, "kept_back_bonds": {"to": "P", "length_Å": [2.563, 2.522], "ICOHP_eV": [-4.35, -4.63], "ICOBI": [0.75, 0.8]}}, {"atoms": "1 In, bonded to 2 Cl of the added atoms", "rise_Å": 1.05, "Bader_charge_e": [0.87, 1.18], "change_of_Löwdin_charge_e": 0.0, "back_bonds_an_atom": {"before": 3.0, "kept": 2.0, "broken": 1.0, "new": {"P": 1.0}}, "kept_back_bonds": {"to": "P", "length_Å": [2.514, 2.569], "ICOHP_eV": [-4.81, -4.51], "ICOBI": [0.883, 0.778]}}, {"atoms": "1 In, bonded to 4 Cl of the added atoms", "rise_Å": 0.93, "Bader_charge_e": [0.87, 1.31], "change_of_Löwdin_charge_e": 0.1, "back_bonds_an_atom": {"before": 3.0, "kept": 2.0, "broken": 1.0}, "kept_back_bonds": {"to": "P", "length_Å": [2.514, 2.601], "ICOHP_eV": [-4.81, -4.28], "ICOBI": [0.883, 0.754]}}, {"atoms": "4 In, bonded to 5 Cl of the added atoms", "rise_Å": 0.8, "Bader_charge_e": [0.87, 1.57], "change_of_Löwdin_charge_e": 0.26, "back_bonds_an_atom": {"before": 3.0, "kept": 1.0, "broken": 2.0}, "kept_back_bonds": {"to": "P", "length_Å": [2.519, 2.589], "ICOHP_eV": [-4.55, -4.1], "ICOBI": [0.799, 0.672]}}, {"atoms": "2 lifted P, bonded to 1 Cl of the added atoms", "rise_Å": 3.47, "Bader_charge_e": [-0.82, 0.59], "change_of_Löwdin_charge_e": 0.7, "back_bonds_an_atom": {"before": 3.0, "kept": 0.0, "broken": 3.0, "new": {"P": 2.0}}}], "broken_back_bonds_in_the_cell": 16}, "levels_eV": {"about": "The edges are the highest filled and lowest empty levels on the mesh, from the vacuum over the top face. The whole slab's are often states of its untreated back, so the upper half's take only levels with a third or more of their weight above about the starting slab's middle, and can jump by 1 eV or more as a level crosses that share. They are a thin slab's, which may be surface states, and aren't the bulk's ionisation energy or electron affinity.", "edges": {"r²SCAN+rVV10": {"before": {"whole_slab": [-5.41, -4.01], "upper_half": [-5.41, -4.01]}, "after": {"whole_slab": [-7.03, -5.58], "upper_half": [-7.03, -5.59]}}, "HSE06": {"before": {"whole_slab": [-5.6, -3.83], "upper_half": [-5.6, -3.83]}, "after": {"whole_slab": [-7.35, -5.51], "upper_half": [-7.42, -5.51]}}}, "rise_of_the_vacuum_level_over_the_held_atoms'_potential": {"r²SCAN+rVV10": 1.54, "RPBE": 1.53, "rev-vdW-DF2": 1.48, "HSE06": 1.66}}, "other_structures": {"others_that_r²SCAN+rVV10_relaxed_to_within_0.01_to_0.2_eV_a_cell": 3, "some_with_other_sites_or_bonds (which needn't be the next lowest)": [{"r²SCAN+rVV10_energy_above_this_one_eV_a_cell": 0.13, "added_atoms": "4 Cl bonded to 1 In; 4 Cl bonded to 2 In; 4 Cl bonded to 2 In, with at least one of those over 0.6 Å above it; 4 Cl bonded to 3 In, with at least one of those over 0.6 Å above it; 2 Cl bonded to 1 P. Broken bonds of the surface's own: 17. New ones: 8."}]}, "structure": {"about": "Relaxed in r²SCAN+rVV10, in Cartesian Å, and without its 36 deepest atoms.", "cell": [[12.486, 0.0, 0.0], [0.0, 11.772, 0.0], [0.0, 0.0, 28.0]], "added": ["Cl 7.42 6.24 16.33", "Cl 7.24 1.57 15.92", "Cl 0.00 0.84 12.76", "Cl 3.82 0.95 12.70", "Cl 0.00 6.95 12.68", "Cl 4.09 7.07 12.68", "Cl 6.22 9.95 11.78", "Cl 5.70 3.93 11.67", "Cl 2.09 9.79 11.62", "Cl 2.06 4.07 11.61", "Cl 10.51 9.71 11.56", "Cl 10.85 3.76 11.48", "Cl 6.33 1.12 10.04", "Cl 6.36 6.97 10.04", "Cl 10.27 6.84 9.90", "Cl 10.40 0.99 9.84", "Cl 2.03 1.09 9.82", "Cl 2.04 7.01 9.79"], "others": ["P 7.16 5.13 14.60", "P 9.12 4.08 14.49", "P 6.96 1.21 13.90", "P 8.80 5.96 13.37", "P 9.02 0.60 13.30", "P 8.35 2.64 12.93", "In 8.20 4.82 11.17", "In 8.39 11.27 11.06", "In 4.13 11.21 10.97", "In 0.05 11.17 10.94", "In 4.02 5.54 10.91", "In 0.03 5.46 10.89", "P 8.33 10.26 8.64", "P 8.29 4.31 8.63", "P 4.21 10.27 8.58", "P 4.15 4.43 8.55", "P 12.47 10.26 8.54", "P 0.01 4.44 8.50", "In 10.39 8.82 8.40", "In 6.28 8.82 8.38", "In 10.43 3.00 8.34", "In 6.20 2.96 8.31", "In 2.08 3.04 8.26", "In 2.10 8.95 8.22"]}, "run_times": ["r²SCAN+rVV10 relaxation of the starting surface in our DFT code, with other functionals' single points (60 atoms): 1,436 s on 16 vCPUs (AMD EPYC 9755).", "r²SCAN+rVV10 relaxations of a gas in our DFT code, with other functionals' single points, 8 runs (1 to 4 atoms): 29 to 690 s each on 8 vCPUs (AMD EPYC, Intel Xeon).", "relaxations with the treatment undone, on the learned potential PET-MAD-S (1.6): 27 s on 16 vCPUs (AMD EPYC 9755).", "r²SCAN+rVV10 relaxations of the surfaces that products leave behind, in our DFT code, with other functionals' single points (59 atoms): 3,367 s on 16 vCPUs (AMD EPYC).", "HSE06 single points in our DFT code, from r²SCAN+rVV10's states (59 atoms): 3,872 s on 32 vCPUs (AMD EPYC 9755).", "basin hopping on the learned potentials PET-MAD-XS and PET-MAD-S (1.6), 3 runs (78 atoms): 1,572 to 3,288 s each on 16 vCPUs (AMD EPYC).", "random changes to structures, with no calculation, 2 runs: 6 to 8 s each on 4 vCPUs (AMD EPYC, Intel Xeon).", "relaxations with a learned potential, and not DFT, 7 runs (78 atoms): 1 to 21 s each on one shared H100.", "r²SCAN+rVV10 relaxations of a coverage's candidates in our DFT code, with other functionals' single points (78 atoms): 5,794 s on 16 vCPUs (Intel Xeon).", "r²SCAN+rVV10 relaxations of the surfaces that products leave behind, in our DFT code, with other functionals' single points (76 atoms): 12,018 s on 32 vCPUs (Intel Xeon).", "HSE06 single points in our DFT code, from r²SCAN+rVV10's states (78 atoms): 155 s on one H100.", "a look for atoms to remove, on the learned potential PET-MAD-S (1.6): 36 s on 32 vCPUs (AMD EPYC 9755)."]}